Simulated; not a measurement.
{"formula": "TiMo2Te6", "space_group": "C2/m", "property": "electric field gradients and quadrupole couplings", "method": {"name": "r²SCAN+rVV10", "program": "dft", "known_error": "In our tests on 74 crystals, 83 quadrupole couplings of various elements lay typically 10% from the measured ones, and within 25% four times in five, though small ones can be far off."}, "notes": ["The gradients are for atoms at rest. Vzz is the tensor's principal value of largest size. A coupling is the size of eQVzz/h, for the isotope's tabulated quadrupole moment Q (Stone, IAEA, INDC(NDS)-0833, 2021). A site's number counts its element's sites in the structure's order.", "Spin–orbit coupling is left out, which can move the gradients at and beside Te. In our tests it moved some heavy elements' by next to nothing, and Bi's in Bi₂Se₃ by over half."], "caution": "Some of these results are doubtful; see the notes after them.", "values": {"sites": {"Ti": {"Vzz_1e21_V_per_m2": -2.77, "asymmetry": 0.58, "Vzz_axis": "along a", "isotope": "49Ti", "quadrupole_coupling_size_MHz": 16.6, "highest_NQR_line_MHz": 3.42}, "Mo": {"Vzz_1e21_V_per_m2": -8.33, "asymmetry": 0.35, "isotope": "95Mo", "quadrupole_coupling_size_MHz": 4.43, "highest_NQR_line_MHz": 1.3}, "Te1": {"Vzz_1e21_V_per_m2": -22.4, "asymmetry": 0.84}, "Te2": {"Vzz_1e21_V_per_m2": -19.5, "asymmetry": 0.09}, "Te3": {"Vzz_1e21_V_per_m2": -21.6, "asymmetry": 0.4}}}, "structure": {"cell": {"a": 15.235, "b": 3.586, "c": 9.537, "beta": 113.13}, "sites": [["Ti", "2a", 0, 0, 0], ["Mo", "4i", 0.3091, 0, 0.6261], ["Te", "4i", 0.0386, 0, 0.3082], ["Te", "4i", 0.3184, 0, 0.3518], ["Te", "4i", 0.3562, 0, 0.9546]], "relaxed_in": "r²SCAN+rVV10", "starting_structure": "a calculated one from the Alexandria database"}, "ground_state": {"method": "r²SCAN+rVV10", "program": "dft", "energy_above_hull_meV_per_atom": 69, "magnetic_order": "none"}, "notes_on_the_results": {"notes": ["At Mo, Te1, Te2 and Te3, a coarser mesh of k-points may change the gradient by up to a quarter, or by 0.04 × 10²¹ V/m² where it is small.", "Where the asymmetry is near 1, Vzz's sign and axis say little."]}, "run_times": {"this_property": ["r²SCAN+rVV10 single point with electric field gradients, 2 runs (9 atoms): 21 s (875 k-points) and 41 s (1,920 k-points) on 16 vCPUs (AMD EPYC)."]}}